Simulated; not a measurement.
{"formula": "C6H9ClCuN2O4", "space_group": "P-1", "property": "orbital make-up of the electronic states", "method": {"name": "r²SCAN+rVV10, with Löwdin's projections of the states", "program": "our DFT code", "known_error": "In our tests on 61 crystals, our DFT code and VASP agreed within 0.05 eV on a centre and 1 point on a share nine times in ten, but another choice of orbitals often changes a share by 10 to 60% of itself, and typically moves a centre by 0.1 eV, or by 0.3 for an early metal's d and 0.7 for a metal's p."}, "notes": ["Our DFT code projects the states on free atoms' orbitals, made orthogonal by Löwdin's method, and our own script averages over energy, so counts and shares are approximate.", "A shell's centre is the mean energy of the middle 80% of its filled states, over all its element's atoms, and its marks are the means around their 10% and 90% points. Its count includes its share of the bonds, so a formally empty shell has one too.", "What a shell has below the lowest energy that is counted, as in the 2s bands of N, O and F, is left out, so its count can be short.", "Energies are from the valence-band top, and states are counted down to −12 eV. A shell may have gaps between its marks, so its centre is a mean and needn't be a level. Weight in a distant band can pull a mark far out, and the centre too.", "The shares of the highest filled and the lowest empty state are means over any states that are degenerate with them. Those within 0.3 eV can differ, since a flatter band nearby can outweigh that state.", "The rest of the states lies in shells that aren't named, such as most elements' outer s, or in no orbital, as between the atoms. Most metals' empty p shells aren't projected on, so their neighbours' counts and shares take in part of that weight.", "The remaining notes are on the crystal's structure and ground state.", "r²SCAN binds monovalent Cu in oxides too weakly against divalent Cu and the metal, by about 0.1 eV for each Cu atom in our test against measurement. So it makes Cu₂O unstable against CuO and Cu, though the real one is stable. r²SCAN binds monovalent Cu in halides too weakly against divalent Cu and the metal, by 0.3 to 0.5 eV for each Cu atom in our tests against measurement. So it makes the real CuCl, CuBr and CuI unstable, and halides with less Cu too stable.", "Without a U, the gap in r²SCAN+rVV10 of a compound with moments on an open d shell can be several times too narrow.", "r²SCAN+rVV10 can choose the wrong magnetic order, or give one to a crystal that really has none."], "structure": {"cell": {"a": 3.818, "b": 10.968, "c": 11.37, "alpha": 113.76, "beta": 95.94, "gamma": 96.25}, "sites": [["N", "2i", 0.065, 0.0647, 0.2462], ["N", "2i", 0.264, 0.3115, 0.2413], ["H", "2i", 0.0463, 0.1052, 0.7512], ["H", "2i", 0.1044, 0.7687, 0.2526], ["H", "2i", 0.2764, 0.9859, 0.9251], ["H", "2i", 0.2644, 0.616, 0.0804], ["H", "2i", 0.264, 0.1218, 0.5088], ["H", "2i", 0.3117, 0.7946, 0.4888], ["H", "2i", 0.4113, 0.2954, 0.7985], ["H", "2i", 0.3974, 0.6355, 0.5856], ["H", "2i", 0.4482, 0.9699, 0.5928], ["Cu", "2i", 0.3379, 0.4806, 0.2172], ["C", "2i", 0.0206, 0.2161, 0.1462], ["C", "2i", 0.0768, 0.9077, 0.8503], ["C", "2i", 0.1429, 0.7456, 0.9566], ["C", "2i", 0.3065, 0.1601, 0.3418], ["C", "2i", 0.4063, 0.2857, 0.3388], ["C", "2i", 0.4646, 0.1282, 0.4485], ["O", "2i", 0.0259, 0.6235, 0.9401], ["O", "2i", 0.0894, 0.1798, 0.7247], ["O", "2i", 0.376, 0.8254, 0.0451], ["O", "2i", 0.3689, 0.6316, 0.169], ["Cl", "2i", 0.1598, 0.4298, 0.6342]], "relaxed_in": "r²SCAN+rVV10", "starting_structure": "a measured one from the Crystallography Open Database"}, "values": {"filled_shells": {"N 2p": {"electrons_per_atom": 3.3, "centre_eV": -4.78, "lower_mark_eV": -9.1, "upper_mark_eV": -1.4}, "H 1s": {"electrons_per_atom": 0.5, "centre_eV": -6.02, "lower_mark_eV": -9.4, "upper_mark_eV": -3.2}, "Cu 3d": {"electrons_per_atom": 9.3, "centre_eV": -2.12, "lower_mark_eV": -4.2, "upper_mark_eV": -0.6}, "C 2p": {"electrons_per_atom": 2.4, "centre_eV": -5.39, "lower_mark_eV": -9.3, "upper_mark_eV": -1.7}, "O 2p": {"electrons_per_atom": 4.9, "centre_eV": -4.02, "lower_mark_eV": -7.9, "upper_mark_eV": -1.2}, "Cl 3p": {"electrons_per_atom": 5.6, "centre_eV": -1.82, "lower_mark_eV": -3.6, "upper_mark_eV": -0.5}}, "shares_within_0.3_eV_of_the_valence_band_top_percent": {"Cu 3d": 34, "Cl 3p": 26, "O 2p": 22, "N 2p": 8, "C 2p": 4, "H 1s": 1, "the rest": 5}, "shares_within_0.3_eV_of_the_conduction_band_bottom_percent": {"Cu 3d": 59, "O 2p": 14, "Cl 3p": 11, "N 2p": 6, "C 2p": 2, "H 1s": 1, "the rest": 6}, "shares_of_the_highest_filled_state_percent": {"Cu 3d": 44, "Cl 3p": 44, "O 2p": 5, "N 2p": 2, "C 2p": 2, "the rest": 3}, "shares_of_the_lowest_empty_state_percent": {"Cu 3d": 60, "O 2p": 15, "Cl 3p": 10, "N 2p": 6, "C 2p": 2, "H 1s": 1, "the rest": 6}}, "ground_state": {"method": "r²SCAN+rVV10", "program": "our DFT code", "energy_above_hull_meV_per_atom": 181, "magnetic_order": "antiferromagnetic"}, "notes_on_the_results": {"notes": ["The remaining notes are on the crystal's structure and ground state.", "Its volume ends 7% smaller than in the measured structure from which it began. The calculation leaves out thermal and zero-point expansion."]}, "run_times": {"this_property": ["Our DFT code, r²SCAN+rVV10 single point with density of states (46 atoms, 63 k-points, 540-point k-mesh for the density of states, spin-polarised): 13 min on 16 vCPUs (AMD EPYC)."]}}